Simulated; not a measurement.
{"formula": "Ba2MgAu3Sn4", "space_group": "P-4m2", "property": "Bader charges", "method": {"name": "r²SCAN, with Bader's analysis of the density", "program": "our DFT code", "known_error": "In our tests on over 100 crystals, our DFT code's and VASP's mean charges of an element differed by 0.01 e in the median, and by about 0.3 e at most, in perchlorates, where our DFT code's match a calculation with all the electrons."}, "notes": ["Sites are numbered by element in the order of the structure's list, and are given only where an element's atoms differ by 0.05 e or more.", "A Bader charge is not an oxidation state: in a salt it's usually smaller, and in an alloy it also counts how the atoms share the space.", "Our own script averages the atoms' charges, and gives any maximum of the density on a bond between two like atoms of a non-metal or metalloid to those atoms.", "Electrons between the atoms, as in an electride, count as an atom's unless the density has a maximum there.", "The values leave out spin–orbit coupling."], "structure": {"cell": {"a": 4.764, "c": 11.777}, "sites": [["Ba", "2g", 0, 0.5, 0.2516], ["Mg", "1a", 0, 0, 0], ["Au", "1b", 0.5, 0.5, 0], ["Au", "2g", 0, 0.5, 0.6303], ["Sn", "1c", 0.5, 0.5, 0.5], ["Sn", "1d", 0, 0, 0.5], ["Sn", "2g", 0, 0.5, 0.864]], "relaxed_in": "r²SCAN", "starting_structure": "a calculated one from the Alexandria database"}, "values": {"mean_charges_e": {"Ba": 1.3, "Mg": 1.47, "Au": -1.08, "Sn": -0.21}, "charges_of_unlike_sites_e": {"Sn1": 0.28, "Sn2": 0.29, "Sn3": -0.7}, "mean_basin_volumes_Å3": {"Ba": 27.5, "Mg": 7.9, "Au": 29.4, "Sn": 29.1}}, "ground_state": {"method": "r²SCAN", "program": "our DFT code", "energy_above_hull_meV_per_atom": 28, "magnetic_order": "none"}, "run_times": {"this_property": ["Our DFT code, r²SCAN single point with Bader charges (10 atoms, 384 k-points): 39 s on 4 vCPUs (AMD EPYC)."]}}